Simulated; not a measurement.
{"formula": "Cs2Sn(NH2)6", "space_group": "P-3", "property": "point defect", "of": {"defect": "Sn vacancy"}, "method": {"name": "r²SCAN+rVV10 supercell at one k-point, searched from several starting structures in PBEsol, corrected for its size, and set against HSE06's band edges", "program": "VASP 6.6.1, with our DFT code for the band edges and the permittivity, and pydefect 0.10.1 for the correction"}, "notes": ["Charges from +2 to −4 were calculated, in a supercell of 126 atoms whose images lie 11.9 Å apart. There, at one mean-value k-point, away from Γ, VASP relaxed 35 defect structures with PBEsol, and then, with r²SCAN+rVV10, the best at each charge that the defect held. A relaxation stops, often at its first step in the second functional, once it is predicted to gain under 4 meV more in the first or 8 meV in the second, and that gain is counted. One that runs out of steps may have up to 50 meV left. The size correction (after Kumagai and Oba) uses a static permittivity of 5.7 to 6.5 by axis.", "Only the nearest neighbours are listed, so longer bonds may be left out.", "The remaining notes are on the crystal's structure and ground state.", "The gap in r²SCAN+rVV10 is typically 20 to 30% too narrow, by our tests."], "caution": "Some of these results are doubtful; see the notes after them.", "structure": {"cell": {"a": 6.869, "c": 5.554}, "sites": [["Cs", "2d", "1/3", "2/3", 0.2402], ["Sn", "1a", 0, 0, 0], ["N", "6g", 0.1071, 0.3028, 0.7824], ["H", "6g", 0.0682, 0.2584, 0.6064], ["H", "6g", 0.1269, 0.7226, 0.7853]], "relaxed_in": "r²SCAN+rVV10", "starting_structure": "a calculated one from the Materials Project"}, "values": {"stable_charges": null, "transition_levels": null, "formation_energy_with_fermi_level_at_valence_band_top_eV": null, "formation_energy_with_fermi_level_in_mid_gap_eV": null}, "ground_state": {"method": "r²SCAN+rVV10", "program": "our DFT code", "energy_above_hull_meV_per_atom": 0, "magnetic_order": "none"}, "notes_on_the_results": {"notes": ["The band edges are HSE06's, by our DFT code, 4.2 eV apart. Aligned by the mean electrostatic potential, HSE06's valence-band top lies 0.59 eV below r²SCAN+rVV10's, and its conduction-band bottom 0.28 eV above r²SCAN+rVV10's, whose gap is 3.38 eV with the supercell's settings. These values leave out spin–orbit coupling, which narrows the ground state's gap by 0.03 eV. Unless it is said below, a deep level stays put while those edges move, so its depth changes by that edge's shift.", "The defect's levels aren't settled, since at a charge of +2, +1, 0, −1, −2 and −3 a run didn't finish or didn't settle.", "The study goes on without counting those runs of the defect, so none of the numbers below is settled. That leaves no calculated state at a charge of −3, though one there may be stable. It may lie far lower, so any formation energy below may be far too high, and any charge beyond those that were calculated is a guess. As the Fermi level rises through the gap, the defect's charge goes from +1 to 0, then −2, then −4. (+1/0) lies 3.33 eV above the valence-band top and 0.92 eV below the conduction-band bottom. (0/−2) lies 3.69 eV above the valence-band top and 0.55 eV below the conduction-band bottom. It takes more than one electron at once (negative U), and there the charge −1 lies 0.25 eV higher. (−2/−4) isn't settled: at a charge of −3, a state that holds its hole may be missing. Whatever that state's energy, the charges −2 and −4 cross 4.18 eV above the valence-band top and 0.06 eV below the conduction-band bottom. The charge of −2 may not be stable at all, since the state at a charge of −3 may lie lower.", "At a charge of −4, its 6 nearest N (at first 2.19 Å away) move about 0.8 Å outwards. At a charge of −2, one H atom nearby moves 2.0 Å towards the site, and then has 1 N at 1.04 Å, while 3 other H atoms move 1.1 to 1.9 Å towards the site, and two N have formed a bond of 1.46 Å. At a charge of 0, one H atom nearby moves 2.7 Å, into the empty site, and then has 1 N at 1.03 Å, while 3 other H atoms move 1.4 to 2.7 Å, and two N have formed a bond of 1.22 Å. At a charge of +1, with one unpaired electron and 91% of the atoms' spin on two N, one H atom nearby moves 3.3 Å, and then has 1 N at 1.03 Å, while 3 other H atoms move 2.7 to 3.0 Å, and two N have formed a bond of 1.18 Å.", "Formation energy, not settled: 1.37 eV with the Fermi level in mid-gap (−0.75 eV at the valence-band top and 1.34 eV at the conduction-band bottom), with a chemical potential, counted from the element at 0 K, of −0.09 eV for Sn, in equilibrium with solid Cs₄Sn₂₃ from the Materials Project, solid NH₃ from the Materials Project and solid Cs(NH₃)NH₂ from the Materials Project. By these energies the crystal can't form from H₂ and N₂ at 1000 K and 1 bar (−0.71 eV for H and −1.03 eV for N), so the growth that needs the least of those gases is taken, whether or not it is the best. Where the energy is below zero, the defect would form until it had moved the Fermi level.", "At a charge of 0 the defect can capture a hole from the valence-band top, which frees 3.33 eV. Its luminescence isn't settled, since its levels aren't, so these numbers are only for information. The atoms then rearrange, by 9.4 amu^½ Å in mass-weighted distance, and give 2.51 eV to phonons, so the emission peaks at 0.81 eV. Of that relaxation, 0.36 eV is the correction for the cell's size, mostly for the ions' polarisation beyond it. The motion and its forces are only those within the cell. An atom moves by 1.5 Å or more, so that distance is too long if a like site lies nearer. By the forces that set off that motion, the phonons' mean energy is 57 meV, and so the Huang–Rhys factor is 44. That makes the band 0.89 eV wide at half its height in the cold, and 1.00 eV at 300 K. The two states' parabolas cross 0.07 eV up, which is the classical barrier to capture without light. Any error in HSE06's gap passes into these energies.", "At a charge of +2, +1, 0, −1, −2 and −3 at least one starting structure didn't settle, or rearranged the whole cell, and is left out. At a charge of −2 or above, the vacancy's holes can bond the anions around it in many ways. So further starting structures brought those anions together, or moved one towards the empty site. The most promising new structures, if any, were also relaxed in r²SCAN+rVV10, and count where it finds them clearly lower. A still lower one isn't ruled out.", "These further numbers aren't settled. With a calculated band mass of 2.4 free-electron masses, a hydrogen-like model would bind the hole at a charge of −3 by roughly 13 eV, though it doesn't hold for so tight an orbit."], "on_the_method": {"known_error": "This sort of defect wasn't checked systematically, but donors' levels deeper than 0.1 eV were 0.4 eV from measured ones on average, and anion vacancies' 0.6 eV; formation energies were 0.5 eV off for Schottky and Frenkel pairs, nearly all in halides, and a like calculation of neutral oxygen vacancies was 0.8 eV off."}}, "run_times": {"this_property": ["Our DFT code, r²SCAN single point (21 atoms, 4×4×4 k-mesh): 10 s on 4 vCPUs (AMD EPYC).", "Our DFT code, r²SCAN single point (21 atoms, 180 k-points): 7 s on 16 vCPUs (AMD EPYC).", "Our DFT code, r²SCAN single point with band energies (21 atoms, 4×4×4 k-mesh, bands at 62 k-points): 8 s on 16 vCPUs (AMD EPYC).", "Our DFT code, r²SCAN single point with band energies (21 atoms, 4×4×4 k-mesh, bands at 3 k-points): 8 s on 4 vCPUs (AMD EPYC).", "Our DFT code, HSE06 single point (21 atoms, 36 k-points): 24 s on 16 vCPUs (AMD EPYC).", "Our DFT code, r²SCAN single point with band energies (21 atoms, 96 k-points, bands at 4 k-points): 12 s on 4 vCPUs (Intel Xeon).", "Our DFT code, r²SCAN DFPT Γ-point phonons, permittivity and Born charges with their ground state (21 atoms, 4×4×4 k-mesh, further k-points of its own for the field's response): 22 s on 16 vCPUs (AMD EPYC).", "pydefect, finite-size charge corrections, 36 runs: 2 to 4 s each on 4 vCPUs, summing to 88 s.", "Its runs, timed or not, include those on the perfect crystal, and any on an element, but not those behind its hull of competing phases."]}}